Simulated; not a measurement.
{"step": "SiH3CH3* → SiH2CH3* + H*", "covered_by": "Si*, 12 in the cell, or 8.9 a nm²", "face": "Mo₃Si(110)", "about": "Part of a network of reactions for the thermal atomic layer deposition of Mo3Si on itself. The slab was cut from the crystal at rev-vdW-DF2's lattice (a = 4.891 Å), and is 6.7 Å thick, with its lowest 44% of atoms held and Si outermost. In rev-vdW-DF2 it had the lowest surface energy of 15 endings of 5 low-index faces that aren't polar, each in its smallest cell, at chemical potentials midway between those of the film's equilibria with its two neighbouring solids. In rev-vdW-DF2's tests of this slab with Cl, CO and an adatom, a finer k-mesh than the energies' moved an energy of adsorption by up to 0.008 eV (0.5%), a wider cell (where the site was the same) by 0.005 eV (0.3%), and more held layers by 0.05 eV (3.1%), where the percentages are of those energies' mean size.", "method": "Plane-wave PAW DFT in our DFT code. rev-vdW-DF2 made the structures and vibrations, from starts that learned potentials proposed, and r²SCAN+rVV10, optB88-vdW and RPBE are single points on those structures. optB88-vdW is close kin to rev-vdW-DF2, so their agreement shows little. RPBE has no dispersion, so it binds large fragments too weakly, to the slab and to each other. A star marks what is adsorbed. Energies are electronic, with no zero-point energy unless they say so. PET-MAD ran with D3 dispersion. The slab is Mo48Si24, with its lowest 32 atoms held, in a cell of 1.35 nm² by 25 Å, with a dipole correction. Its k-mesh is 2×2 shifted for structures and 3×3 shifted for energies, which are extrapolated from a Gaussian smearing of 0.2 eV. Each energy had a search for lower electronic states. rev-vdW-DF2's also tested for a magnet, and the other methods have spin only where it found one. In a bond or a structure the slab's atoms are marked (s) and the layer's (l), and z is from the slab's highest atom under the layer alone. Atoms count as bonded within 1.22 times the sum of their covalent radii plus 0.1 Å, and hollows of different stacking aren't told apart. Wavenumbers are with the slab held still, so by the reduced mass the stretch of a bond to one of its atoms is too low, by up to about half where that atom is much the lighter. The layer is held still too, so the stretch of a heavy atom's bond to one of its light atoms can be several times too low. The layer serves as the surface. Its atoms stay near their places in the lowest arrangement found in which all touch the slab, and none of the slab's moves by over about 1.8 Å. Each energy is taken against that layer alone. Whatever the equation names is added to the whole layer. Whether such a layer would form, or last at a process's temperature, isn't tested here. Each reactant and product is at its lowest found, in a cell of its own with the whole layer. But SiH3CH3* was sought by landing the free molecule, so a lower form may lie behind a barrier. A path may pass through such a form, and the values still count from the given one.", "the_layer_alone_in_rev-vdW-DF2": {"copies_by_their_bonds": {"Si to 3 Mo and 2 Si": 6, "Si to 2 Mo and 2 Si": 4, "Si to 3 Mo and 1 Si": 2}, "contacts_of_bonding_length_between_copies": {"Si–Si": 9}}, "search": "The learned potential PET-MAD began 18 scans and 40 guesses with the bonds half made, and refined the lowest. DFT tried 3 of its lowest paths, and a lower one may exist. Moves between sites are taken to be faster than the step.", "known_errors": ["Against 15 barriers of small molecules on Ru, Rh, Ir and NiAl, derived from measurements (three are those of functionals that match molecular beams, one of them RPBE), the mean absolute error was 0.41 eV (46% of the mean size) in rev-vdW-DF2, 0.50 (55%) in r²SCAN+rVV10, 0.35 (39%) in optB88-vdW and 0.16 (18%) in RPBE. On average rev-vdW-DF2 put the 7 from the gas 0.56 eV (77%) too low, the 5 splittings on the surface 0.29 eV (31%) too low and the 3 recombinations 0.28 eV (22%) too high. In rev-vdW-DF2, 29 differences between them of over 0.2 eV (0.87 on average) were 58% off, and 86% had the right sign. So rev-vdW-DF2 missed our pass mark (0.2 eV and 25%, with differences under 50% off and 85% right in sign). RPBE met it. Trends between faces are barely tested. No measured case had a halogen, a precursor or a large ligand, or was on Mo or a silicide.", "That check is of clean faces. Among spectators only two values were checked, water's binding among O on Ru and CO's barrier to burning among O on Rh (with 0.44 of a layer, against the measured 0.5), and the mean absolute error was 0.18 eV (20% of the mean size) in rev-vdW-DF2, 0.33 (37%) in r²SCAN+rVV10, 0.18 (21%) in optB88-vdW and 0.27 (30%) in RPBE. These are too few for a pass.", "A lower arrangement may exist. A fragment that is no step's reactant has seldom had such a start.", "Of 161 random states and tops on covered faces, a search twice as long from another seed found one lower by over 0.1 eV for 29 (18%), by 1.12 eV at most, and only a higher one for 25. It found one for 1 of the 2 that had none.", "In 14 random cases with no spin in the narrower cells, VASP's r²SCAN+rVV10 gave the saddles' heights over their two ends within 0.008 eV of this program's on average (1.0% of their mean size), and 0.04 eV at worst."], "outcome": "The top is a saddle that was converged on DFT's forces, with a negative curvature along its mode. DFT relaxations from its two sides gave the structures before and after it. Those could stop at 0.05 eV/Å, so either may be a shelf and no true minimum.", "top_above_the_reactants_eV": {"covered": {"rev-vdW-DF2": 0.34, "r²SCAN+rVV10": 0.34, "optB88-vdW": 0.52, "RPBE": 0.65, "range": "0.31 eV, 67% of their mean size (0.18 eV without RPBE)"}, "clean": {"rev-vdW-DF2": 0.31, "r²SCAN+rVV10": 0.26, "optB88-vdW": 0.38, "RPBE": 0.31}}, "top_above_the_free_molecule_eV": {"covered": {"rev-vdW-DF2": -0.04, "r²SCAN+rVV10": -0.02, "optB88-vdW": 0.05, "RPBE": 0.82, "range": "0.86 eV, 370% of their mean size (0.09 eV without RPBE)", "signs": "differ"}, "clean": {"rev-vdW-DF2": -1.12, "r²SCAN+rVV10": -1.28, "optB88-vdW": -0.92, "RPBE": -0.44}}, "top_above_the_products_eV": {"covered": {"rev-vdW-DF2": 1.22, "r²SCAN+rVV10": 1.53, "optB88-vdW": 1.33, "RPBE": 1.55, "range": "0.33 eV, 23% of their mean size (0.31 eV without RPBE)"}, "clean": {"rev-vdW-DF2": 0.29, "r²SCAN+rVV10": 0.31, "optB88-vdW": 0.24, "RPBE": 0.22}}, "reaction_energy_eV": {"covered": {"rev-vdW-DF2": -0.88, "r²SCAN+rVV10": -1.19, "optB88-vdW": -0.81, "RPBE": -0.91, "range": "0.38 eV, 40% of their mean size (0.38 eV without RPBE)", "signs": "agree"}, "clean": {"rev-vdW-DF2": 0.02, "r²SCAN+rVV10": -0.05, "optB88-vdW": 0.14, "RPBE": 0.09}}, "rise_of_the_top_from_the_clean_face_eV": {"rev-vdW-DF2": 1.08, "r²SCAN+rVV10": 1.26, "optB88-vdW": 0.97, "RPBE": 1.26, "range": "0.29 eV, 25% of their mean size (0.29 eV without RPBE)", "signs": "agree"}, "rates": {"about": "By transition-state theory, at kT/h over the highest in free energy of the top and the two sides, with no tunnelling, diffusion or count of equivalent paths. Where two fragments meet, a constant is per site, and is to be multiplied by both coverages. The adsorbate's atoms vibrate harmonically on a rigid slab, with imaginary modes and those under 50 cm⁻¹ raised to that, which understates the entropy of what is loosely bound. They leave out the layer's own vibrations and the entropy of its arrangements.", "°C": [200, 300, 400], "forward": {"rev-vdW-DF2_zero_point_change_to_the_top_eV": -0.1, "rev-vdW-DF2_prefactor_over_the_top_at_300_°C_per_s": "3.9e+11", "log10_rate_constant_per_s": {"rev-vdW-DF2": [8.9, 9.4, 9.8], "r²SCAN+rVV10": [8.9, 9.4, 9.8], "optB88-vdW": [7.1, 7.9, 8.5], "RPBE": [5.7, 6.7, 7.5], "range": [3.2, 2.7, 2.3], "range_without_RPBE": [1.8, 1.5, 1.3]}}, "backward": {"rev-vdW-DF2_zero_point_change_to_the_top_eV": -0.09, "rev-vdW-DF2_prefactor_over_the_top_at_300_°C_per_s": "6.2e+12", "log10_rate_constant_per_s": {"rev-vdW-DF2": [0.7, 2.9, 4.4], "r²SCAN+rVV10": [-2.6, 0.1, 2.1], "optB88-vdW": [-0.4, 1.9, 3.6], "RPBE": [-2.9, -0.1, 1.9], "range": [3.6, 3.0, 2.5], "range_without_RPBE": [3.3, 2.8, 2.3]}}, "from_the_gas": {"about": "Of an ideal gas that is trapped at every collision, and then either leaves or takes this step, on 15 sites a nm².", "collisions_per_site_and_s_at_10_Pa": [12000.0, 11000.0, 10000.0], "log10_chance_per_collision": {"rev-vdW-DF2": [-2.1, -2.1, -2.1], "r²SCAN+rVV10": [-2.3, -2.3, -2.3], "optB88-vdW": [-3.0, -2.9, -2.8], "RPBE": [-11.3, -9.7, -8.5], "range": [9.2, 7.6, 6.4], "range_without_RPBE": [0.9, 0.8, 0.7]}}}, "in_rev-vdW-DF2": {"apart": {"SiH3CH3*": "no bond to the slab", "SiH2CH3*": "Si to 1 Si", "H*": "H to 1 Si"}, "along_the_path": {"before": {"eV_against_the_top_on_the_structures_mesh": -0.24, "parting_Si5–H8_Å": 1.56, "bonded": "H to 1 Mo"}, "top": {"eV_against_the_top_on_the_structures_mesh": 0.0, "parting_Si5–H8_Å": 2.22, "bonded": "Si to 1 Mo and 1 Si; H to 2 Mo"}, "after": {"eV_against_the_top_on_the_structures_mesh": 0.0, "parting_Si5–H8_Å": 2.36, "bonded": "Si to 1 Mo and 1 Si; H to 2 Mo"}}, "at_the_top": {"bonds_to_the_slab_Å": {"Si5–Mo(s)": [2.73], "Si5–Si(l)": [2.81], "H8–Mo(s)": [1.81, 2.17]}, "own_bonds_Å": {"C1–H2": 1.1, "C1–H3": 1.1, "C1–H4": 1.1, "C1–Si5": 1.9, "Si5–H6": 1.51, "Si5–H7": 1.51}, "bader_charge_e": -0.32, "bader_charges_e": {"C1": -0.7, "H2": 0.01, "H3": 0.01, "H4": 0.02, "Si5": 1.96, "H6": -0.66, "H7": -0.66, "H8": -0.3}, "work_function_eV": {"the_layer_alone": 4.97, "with_it": 4.9}, "wavenumbers_cm-1": "345i 37 80 98 145 160 230 317 433 639 652 685 854 864 898 1229 1394 1398 1442 2020 2062 2931 3006 3018", "structure_Å": "C1 0.00 0.00 3.56; H2 0.70 0.84 3.68; H3 -1.00 0.41 3.35; H4 -0.05 -0.55 4.51; Si5 0.55 -1.24 2.23; H6 -0.32 -2.46 2.48; H7 1.93 -1.69 2.63; H8 -1.02 -0.92 0.69; Mo(s) 0.37 -0.76 -0.45; Si(l) 1.68 0.94 0.86; Mo(s) -2.74 -0.95 -0.64"}}, "notes": ["SiH3CH3* is bound differently on the clean face (Si to 2 Mo and 2 Si; H to 1 Mo (×2)), so the two faces' values are of unlike states.", "SiH3CH3* is taken as it lands from the gas, with no full bond from its Si to the slab. A form with one may be much lower, and may be the one in which it lands on another face.", "In RPBE the reactant lies above the free molecule at this structure, so barriers and rates from that state mean little there."], "doubts": ["Some of these results are doubtful; see the notes after them."], "notes_on_the_results": {"doubts": ["In rev-vdW-DF2 the minimum just after the top is shallow, and lies about 1.22 eV above the products' own states. The way on from there wasn't followed, so the barrier may be too low."]}, "run_times": ["a search for a fragment's layers with the learned potential PET-MAD (104 atoms): 2,033 s on 16 vCPUs (AMD EPYC).", "anneals by molecular dynamics, and relaxations with a learned potential, and not DFT (84 atoms): 94 s on one shared H100.", "relaxations with a learned potential, and not DFT (84 atoms): 1 s on one shared H100.", "rev-vdW-DF2 relaxation of a slab in our DFT code, 5 runs (84 atoms): 40 to 101 s each on 16 vCPUs (AMD EPYC).", "rev-vdW-DF2 single point on a slab in our DFT code, with a search for lower electronic states, 4 runs (84 to 92 atoms): 22 to 929 s each on 16 vCPUs (AMD EPYC, Intel Xeon).", "a search for a fragment's poses with the learned potential PET-MAD (92 atoms): 220 s on 16 vCPUs (AMD EPYC).", "a search for a step's saddles with the learned potential PET-MAD (92 atoms): 1,044 s on 16 vCPUs (AMD EPYC).", "rev-vdW-DF2 search for a saddle and its ends in our DFT code, with the learned potential PET-MAD choosing the steps (92 atoms): 1,084 s on 16 vCPUs (Intel Xeon).", "r²SCAN+rVV10 single point on a slab in our DFT code, with a search for lower electronic states, 2 runs (84 to 92 atoms): 233 to 451 s each on 16 vCPUs (Intel Xeon).", "optB88-vdW single point on a slab in our DFT code, with a search for lower electronic states, 2 runs (84 to 92 atoms): 70 to 90 s each on 16 vCPUs (Intel Xeon).", "RPBE single point on a slab in our DFT code, with a search for lower electronic states, 2 runs (84 to 92 atoms): 61 to 130 s each on 16 vCPUs (Intel Xeon).", "rev-vdW-DF2 force constants of an adsorbate by finite differences in our DFT code, 2 runs (92 atoms): 469 to 1,477 s each on 16 vCPUs (Intel Xeon)."]}